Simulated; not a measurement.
{"formula": "BaBe2N2", "space_group": "I4/mcm", "property": "refractive index and optical absorption", "method": {"name": "r²SCAN by independent particles, moved to HSE06's gap, without excitons, local fields, phonons or spin–orbit coupling", "program": "dft", "known_error": "In our tests on 54 crystals with direct gaps over 1.2 eV, it missed the refractive index measured below the gap by 3% on average, while Abbe numbers were about a quarter too high, and absorption near the edge was often only half the measured."}, "notes": ["The onsets share the error of HSE06's gap. In our tests on 150 semiconductors to which it gave 1 to 4 eV, HSE06 missed the measured gap by 0.3 eV on average, and was up to about 1 eV too narrow in ionic ones.", "Coordinates of k are in the reciprocal axes of the conventional cell.", "The remaining notes are on the crystal's structure and ground state.", "The gap in r²SCAN is typically 20 to 30% too narrow, by our tests."], "values": {"refractive_index_at_long_wavelengths": 2.19, "electronic_permittivity": 4.78, "refractive_index_at_589_nm": 2.29, "refractive_index_at_589_nm_by_polarisation": {"across c": 2.25, "along c": 2.37}, "birefringence_at_long_wavelengths": 0.112, "birefringence_at_589_nm": 0.119, "abbe_number": null, "onset_of_direct_absorption_at_1_per_μm_eV": 3.1, "onset_above_band_gap_eV": 0.78, "onset_of_direct_absorption_at_10_per_μm_eV": 3.4, "direct_absorption_at_589_nm_per_μm": 0, "efficiency_of_an_ideal_solar_cell_0.5_μm_thick_by_direct_absorption_percent": 5.6}, "structure": {"cell": {"a": 5.645, "c": 8.434}, "sites": [["Ba", "4a", 0, 0, 0.25], ["Be", "8h", 0.1283, 0.6283, 0], ["N", "8h", 0.3337, 0.8337, 0]], "relaxed_in": "r²SCAN", "starting_structure": "a calculated one from the Materials Project"}, "ground_state": {"method": "r²SCAN", "program": "dft", "energy_above_hull_meV_per_atom": 0, "magnetic_order": "none"}, "notes_on_the_results": {"notes": ["Every transition is moved up by 0.73 eV, which makes the least direct gap 2.37 eV, as in HSE06. The band gap in HSE06 is 2.32 eV, and without phonons nothing is absorbed between the two.", "The transition across r²SCAN's least direct gap, at a point near k = (0, 0, 0.59), is forbidden or nearly so: its Kane energy 2|p|²/m is under 0.01 eV. The first transition at that point whose mean Kane energy is 1 eV or more lies 1.49 eV higher.", "Direct absorption that is under 1 per μm, but can still matter in a thick piece, begins at the least direct gap of 2.37 eV.", "Some polarisation reaches 1 per μm at 3.08 eV, and at 3.17 eV all of them do, a spread of 0.08 eV. By axis, it is first reached at 3.08 eV across c and 3.17 eV along c.", "Up to 9 eV, the mean ε₂, smoothed, has a peak of 6.6 at 8.0 eV.", "The mean index rises by 0.1059 from 656 to 486 nm, for an Abbe number of 12.2, which doesn't count, since the crystal absorbs at or near those wavelengths.", "Sunlight (AM1.5G) offers 8.7 mA/cm² above the band gap of 2.32 eV, of which a film 500 nm thick on a mirror, with no reflection at its front, absorbs 3.1 by direct transitions. With only the radiative loss of a perfect absorber with that gap, a film's efficiency would be 5.6%."]}, "run_times": {"this_property": ["HSE06 single point with band energies (10 atoms, 75 k-points, bands at 5 k-points): 11 s on 16 vCPUs (AMD EPYC).", "r²SCAN single point with independent-particle optics, 2 runs (10 atoms, 5×5×5 k-mesh): 6 s (1 k-point for the optics, 25 empty bands) and 90 s (40 empty bands) on 4 vCPUs (AMD EPYC).", "Together these used 9.3 vCPU-minutes."]}}